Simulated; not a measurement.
{"material": "amorphous Sb₂₉Ge₁₈S₃₁Te₂₂", "family": "selector and phase-change alloys", "design": {"base": "Sb", "second": "Te", "second_percent": 22, "third": "S", "third_percent": 31, "fourth": "Ge", "fourth_percent": 18}, "nominal_atomic_percent": {"Ge": 18.0, "S": 31.0, "Sb": 29.0, "Te": 22.0}, "method": "A learned potential (a NEP) cooled 6 melts of about 99 atoms (starting temperature 1200 K) at 0.7 K/ps, under 0.3 GPa, and another, PET-MAD, annealed them. r²SCAN+rVV10 then relaxed each glass's atoms and volume at 0 K. The melts were cooled under a load, which was chosen to bring six trial glasses near their measured densities. So fast a quench leaves more disorder than a real glass has, and the composition may really crystallise or unmix. VASP then calculated the cells in r²SCAN+rVV10 at one k-point, without spin. A cell counts as relaxed if no force is over 0.15 eV/Å. A learned potential proposes how the ions follow a strain or a field, and directions in which it slides are pinned. That can leave one cell's modulus a fifth too high. The moduli are Voigt's averages, an upper bound. Neighbours are counted within 0.4 Å of the sum of their covalent radii but not across four-membered rings, and their means are over the atoms. The mean bond length averages each kind of bond's median. The formation energy is from the elements' crystals and molecules, whose runs had their own cutoff and k-meshes, with no correction. The electrons' responses are plain r²SCAN's. The spectrum is of independent electrons on a finer mesh, with the empty bands raised by HSE06's shift. Tauc's line is fitted where α is 100,000 to 400,000 per cm. The index is at 1550 nm, from that spectrum alone. The index leaves out the defects' absorption, below the Tauc gap or under 0.25 eV in r²SCAN. A nearly gapless cell's index can be a fifth from the others'.", "check_against_measurements": {"summary": "Against measurements on chalcogenide films and glasses, this method's mean error, and its root-mean-square error in a change, were: density 3% low and 4% (32 cases, and 1 with no value); Young's modulus 14% low and 20% (32 cases); index 7% high and 11% (18 cases); dielectric constant κ 4% high and 24% (8 cases, and 2 with no value); Tauc gap 22% low and 29% (27 cases). Over amorphous materials of all sorts, they were 1% high and 2% for 50 bond lengths, and 1% high and 13% for 53 coordination numbers. Between like materials the Tauc gap did no better than predicting no change. There were too few cases to judge dielectric constant κ. No formation energy or thermal conductivity was compared.", "properties": {"density": {"bar": "met", "least_change_taken_as_resolved": "10%"}, "Young's modulus": {"bar": "missed, with an error in a change of 20%, against a bar of 13% and 44% for predicting no change", "least_change_taken_as_resolved": "22%"}, "refractive index": {"bar": "missed, with an error in a change of 11%, against a bar of 3.5% and 22% for predicting no change", "least_change_taken_as_resolved": "13%"}, "mean bond length": {"bar": "missed, with an error in a change of 2.7% among films, against a bar of 2% and 22% for predicting no change", "least_change_taken_as_resolved": "4%"}, "mean coordination number": {"bar": "missed, with an error in a change of 13% (15% among films), against a bar of 10% and 69% for predicting no change", "least_change_taken_as_resolved": "17%"}}, "failed": {"Tauc gap, between like materials": "an error in a change of 29%, against a bar of 9% and 24% for predicting no change"}}, "remarks": ["Tauc's line is fitted to the cells' mean r²SCAN spectrum of independent electrons, raised by that much, where α is 100,000 to 400,000 cm⁻¹."], "density_g_per_cm3": {"mean": 4.777, "standard_error": 0.025, "cells": 6}, "youngs_modulus_gpa": {"mean": 22.235, "standard_error": 1.38, "cells": 6}, "refractive_index": {"mean": 3.911, "standard_error": 0.229, "cells": 4}, "static_dielectric_constant": {"mean": 26.304, "standard_error": 5.629, "cells": 2}, "tauc_gap_ev": {"mean": 0.821, "standard_error": 0.091, "cells": 4}, "mean_coordination": {"mean": 2.697, "standard_error": 0.014, "cells": 6}, "mean_bond_length_angstrom": {"mean": 2.593, "standard_error": 0.005, "cells": 6}, "formation_energy_ev_per_atom": {"mean": -0.089, "standard_error": 0.004, "cells": 6}, "reuss_lower_bound_on_youngs_modulus_gpa": 18.79, "neighbours": {"Ge": {"Ge": {"number": 0.374, "median_distance_angstrom": 2.504}, "S": {"number": 1.86, "median_distance_angstrom": 2.267}, "Sb": {"number": 0.467, "median_distance_angstrom": 2.723}, "Te": {"number": 0.963, "median_distance_angstrom": 2.645}}, "S": {"Ge": {"number": 1.082, "median_distance_angstrom": 2.267}, "Sb": {"number": 1.011, "median_distance_angstrom": 2.501}}, "Sb": {"Ge": {"number": 0.291, "median_distance_angstrom": 2.723}, "S": {"number": 1.081, "median_distance_angstrom": 2.501}, "Sb": {"number": 0.651, "median_distance_angstrom": 2.927}, "Te": {"number": 1.087, "median_distance_angstrom": 2.877}}, "Te": {"Ge": {"number": 0.786, "median_distance_angstrom": 2.645}, "Sb": {"number": 1.427, "median_distance_angstrom": 2.877}}}, "spectrum": {"note": "Near and below the gap it includes the defect states that so fast a quench leaves.", "photon_energy_ev": [0.3, 0.8, 1.3, 1.8, 2.3, 2.8, 3.3, 3.8], "epsilon_2": [0.0, 1.802, 4.266, 8.857, 11.651, 12.926, 13.062, 12.381]}, "notes_on_the_results": {"remarks": ["Cell 1 gave no response to a field. The electrons didn't reach self-consistency.", "Cell 2 gave no response to a field. Its gap in r²SCAN is under 0.25 eV, which is too narrow for a finite field.", "HSE06's highest filled and lowest empty levels at Γ, which may be a defect's, lie 1.18, 0.65, 0.87, 0.86 eV apart in the cells. It puts the six levels on each side of the gap 0.32 eV further apart, on average, than r²SCAN does.", "The cells' own indices are 3.548, 4.519, 3.822, 3.683, and those cells' mean density is 4.775 g/cm³."]}, "run_times": ["melt and quench on a learned NEP in LAMMPS, and an anneal on PET-MAD-S 1.6, 6 runs (96 to 102 atoms): 700 to 1,169 s each on 4 vCPUs (AMD EPYC, Intel Xeon).", "r²SCAN+rVV10 relaxation in VASP, 6 runs (96 to 102 atoms): 509 to 1,140 s each on 16 vCPUs (AMD EPYC, Intel Xeon).", "r²SCAN response to a field in VASP, with no result, 2 runs: 82 to 11,116 s each on 16 vCPUs (AMD EPYC, Intel Xeon).", "r²SCAN+rVV10 elastic constants in VASP, 6 runs (96 to 102 atoms): 814 to 1,877 s each on 16 vCPUs (AMD EPYC).", "HSE06 levels in VASP, 4 runs (96 to 102 atoms): 146 to 293 s each on 16 vCPUs (AMD EPYC, Intel Xeon).", "r²SCAN optical spectrum in VASP, 4 runs (96 to 102 atoms): 396 to 796 s each on 16 vCPUs (AMD EPYC, Intel Xeon).", "r²SCAN response to a field in VASP, 2 runs (98 to 102 atoms): 2,841 to 3,384 s each on 16 vCPUs (AMD EPYC).", "r²SCAN+rVV10 force constants in VASP, 2 runs (98 to 102 atoms): 651 to 781 s each on 16 vCPUs (AMD EPYC)."]}